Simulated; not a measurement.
{"formula": "C6H4BrCu2N5", "space_group": "Cc", "property": "Seebeck coefficient against doping and temperature", "of": {"carriers": "holes"}, "method": {"name": "Boltzmann equation at a constant relaxation time, on r²SCAN's bands with spin–orbit coupling and without rVV10", "program": "The DFT code and BoltzTraP2 26.3.1", "known_error": "In our only tests with gaps over 1 eV in r²SCAN, on three oxides and TiCoSb, whose gaps reach 2.2 eV, it fell short of all 14 measured coefficients, typically by a third. Our checks add no k-points between the lines that a note describes, so a value can occasionally be off by several times what they show, above all where many bands cross near an edge, as in a supercell."}, "notes": ["Each mass is that of one parabolic band with as many holes and the same conductivity or Seebeck coefficient. Those are of the holes alone, and count the undoped crystal's own among them.", "While one sign of carrier conducts, the coefficient depends on how the relaxation time changes with energy, and not on its length. The second set of values has scattering in proportion to the density of states, which in doped crystals missed measurements by more, nearly always falling short, and sometimes had the wrong sign.", "Doping only moves the Fermi level in the static crystal's bands, which is crude at 10²¹ per cm³. Phonon drag and polarons are left out, and whether the crystal can be so doped or so heated isn't calculated.", "The remaining notes are on the crystal's structure and ground state.", "r²SCAN binds monovalent Cu in halides too weakly against divalent Cu and the metal, by 0.3 to 0.5 eV for each Cu atom in our tests against measurement. So it makes the real CuCl, CuBr and CuI unstable, and halides with less Cu too stable.", "r²SCAN+rVV10 puts Cu's and Ag's filled d levels too high, so such a compound's gap is typically 0.6 to 1.1 eV too narrow, and can close."], "caution": "Some of these results are doubtful; see the notes after them.", "structure": {"cell": {"a": 19.565, "b": 3.679, "c": 11.498, "beta": 103.43}, "sites": [["Cu", "4a", 0, 0.03, 0], ["Cu", "4a", 0.0977, 0.1493, 0.8151], ["C", "4a", 0.2143, 0.0437, 0.7173], ["C", "4a", 0.2446, 0.3288, 0.9006], ["C", "4a", 0.2809, 0.0932, 0.6996], ["C", "4a", 0.3131, 0.3812, 0.8909], ["C", "4a", 0.3318, 0.2717, 0.7863], ["C", "4a", 0.3985, 0.3556, 0.7577], ["N", "4a", 0.1949, 0.1678, 0.8152], ["N", "4a", 0.4055, 0.325, 0.645], ["N", "4a", 0.4576, 0.4885, 0.8289], ["N", "4a", 0.4693, 0.4424, 0.646], ["N", "4a", 0.5017, 0.4612, 0.2565], ["H", "4a", 0.1743, 0.0954, 0.1516], ["H", "4a", 0.227, 0.4283, 0.9776], ["H", "4a", 0.2936, -0.0025, 0.6181], ["H", "4a", 0.3497, 0.5197, 0.9624], ["Br", "4a", 0.0906, 0.4694, 0.5059]], "relaxed_in": "r²SCAN+rVV10", "starting_structure": "a measured one from the Crystallography Open Database"}, "values": {"net_doping_per_cm3": [1e+18, 1e+19, 1e+20, 1e+21], "seebeck_coefficient_microvolt_per_K": {"300 K": [667, 469, 272, 88], "600 K": [741, 543, 345, 152], "900 K": [492, 592, 399, 206]}, "seebeck_coefficient_with_scattering_by_density_of_states_microvolt_per_K": {"300 K": [625, 426, 231, 46], "600 K": [700, 502, 304, 109], "900 K": [545, 554, 359, 165]}, "seebeck_coefficient_by_axis_microvolt_per_K": {"best conducting": {"300 K": [663, 465, 267, 74], "600 K": [724, 525, 327, 128], "900 K": [684, 562, 365, 165]}, "second": {"300 K": [688, 490, 295, 126], "600 K": [783, 584, 387, 199], "900 K": [707, 649, 454, 263]}, "third": {"300 K": [623, 425, 231, 66], "600 K": [714, 517, 320, 132], "900 K": [-660, 433, 366, 172]}}, "conductivity_over_relaxation_time_1e18_per_ohm_m_s": {"300 K": [0.0057, 0.057, 0.55, 4.1], "600 K": [0.0031, 0.031, 0.3, 2.5], "900 K": [0.0028, 0.02, 0.19, 1.7]}, "conductivity_over_relaxation_time_by_axis_1e18_per_ohm_m_s": {"best conducting": {"300 K": [0.012, 0.12, 1.2, 8.6], "600 K": [0.0063, 0.063, 0.61, 4.7], "900 K": [0.0042, 0.035, 0.34, 2.8]}, "second": {"300 K": [0.004, 0.04, 0.39, 3.4], "600 K": [0.0028, 0.028, 0.28, 2.5], "900 K": [0.0028, 0.022, 0.22, 2.1]}, "third": {"300 K": [0.00065, 0.0064, 0.059, 0.31], "600 K": [0.00027, 0.0027, 0.026, 0.19], "900 K": [0.0012, 0.0016, 0.015, 0.12]}}, "undoped_seebeck_coefficient_microvolt_per_K": {"600 K": null, "900 K": -134}, "undoped_seebeck_coefficient_with_scattering_by_density_of_states_microvolt_per_K": {"600 K": 207, "900 K": 29}, "undoped_seebeck_coefficient_by_axis_microvolt_per_K": {"best conducting": {"600 K": -655, "900 K": -667}, "second": {"600 K": 539, "900 K": null}, "third": {"600 K": 318, "900 K": null}}, "undoped_conductivity_over_relaxation_time_1e18_per_ohm_m_s": {"600 K": 2.3e-05, "900 K": 0.0021}, "undoped_conductivity_over_relaxation_time_by_axis_1e18_per_ohm_m_s": {"best conducting": {"600 K": 3.4e-05, "900 K": 0.0032}, "second": {"600 K": 2e-05, "900 K": 0.0015}, "third": {"600 K": 1.6e-05, "900 K": 0.0015}}, "undoped_carriers_of_each_sign_per_cm3": {"600 K": 3500000000000000.0, "900 K": 4.5e+17}, "fermi_level_below_the_valence_band_top_eV": {"300 K": [-0.14, -0.09, -0.02, 0.06], "600 K": [-0.35, -0.24, -0.11, 0.02], "900 K": [-0.58, -0.41, -0.23, -0.04]}, "conductivity_mass_in_electron_masses": {"300 K": [4.9, 5.0, 5.1, 6.9], "600 K": [9.0, 9.0, 9.3, 11], "900 K": [14, 14, 15, 17]}, "seebeck_mass_in_electron_masses": {"300 K": [3.8, 3.8, 3.8, 3.1], "600 K": [3.4, 3.4, 3.4, 3.1], "900 K": [3.4, 3.4, 3.4, 3.4]}, "highest_power_factor_over_relaxation_time_1e10_W_per_m_K2_s": {"300 K": 5.1, "600 K": 6.1, "900 K": 7.1}, "doping_at_that_power_factor_per_cm3": {"300 K": 3e+20, "600 K": 6e+20, "900 K": 1e+21}, "seebeck_coefficient_at_that_power_factor_microvolt_per_K": {"300 K": 180, "600 K": 193, "900 K": 206}, "gap_of_these_bands_eV": 1.32}, "ground_state": {"method": "r²SCAN+rVV10", "program": "dft", "energy_above_hull_meV_per_atom": 268, "magnetic_order": "none"}, "notes_on_the_results": {"notes": ["The undoped crystal's own electrons and holes change the coefficient by 10 μV/K or more up to 10¹⁸ per cm³ at 900 K, and the second set's often at heavier doping and lower temperature too. Those values hang on the gap, and on giving electrons and holes the same relaxation time. r²SCAN usually makes a gap too narrow.", "The bands have a gap of 1.32 eV, against a gap of 1.34 eV without spin–orbit coupling.", "Within 0.3 eV of their top, the valence bands have maxima at the zone-boundary point k = (1, 0, 0) (one valley), at the zone-boundary point k = (1, 0, −0.5) (one valley, 0.10 eV lower), at the zone-boundary point k = (1, 0, 0) (one valley, 0.20 eV lower), at the zone-boundary point k = (1, 0, 0) (one valley, 0.24 eV lower) and further off at other points. Here k is in the reciprocal axes of the conventional cell. Valleys with a barrier of under 15 meV between them count as one. Where two bands cross, the interpolation can make the crossing look like a valley.", "The sums count the calculated bands' states within 1.2 eV of the band edges, with BoltzTraP2's limit on the Fermi function's argument (fd._FD_XMAX) set to 60. For the second set, our script finds the mean squared velocity at each energy in bins of 0.005 meV, on up to eight randomly shifted k-meshes.", "BoltzTraP2 interpolated the bands from 385 k-points that symmetry leaves distinct, and misses further points near the edges by about 1 meV. The crystal's lattice planes lie up to 11.2 Å apart, so each k-point near a band edge was put on a line of 12 across the zone, at right angles to those planes. As a check, the sums were repeated with lines of half as many, and with a Fourier series that is smoother from one line to the next, each time with other random shifts. That changes the given tables of Seebeck coefficients and conductivities by 5% or less, with a coefficient's size taken as at least 86 μV/K and at most 500. Any that it changes by over 5%, or doesn't give, is null, as is an axis's coefficient wherever its conductivity is. So is any mass or power factor that rests on one, or itself changes by over 10%, or whose best doping isn't settled.", "The undoped values hang on the gap, and the coefficient above all on the assumption that electrons and holes have the same relaxation time. At 900 K the two sets disagree even in its sign, so the bands alone don't settle it. At 600 K they hold only for a perfect crystal, since a real one's defects can outnumber so few carriers. At 300 K so few carriers cross the gap that they aren't given.", "The values without an axis are for grains of all orientations side by side. In so low a symmetry the axes are the conductivity's principal ones, which are found anew at each doping and temperature. It can conduct under 5% as well along the third as it does at best, so the coefficient there is of little use, and a few carriers of the other sign can set it.", "The highest power factor is sought among the dopings of 10¹⁷ to 10²¹ per cm³ that give the coefficient the carriers' own sign, and leave the Fermi level within 0.5 eV of the gap. At 900 K it is still rising at one of those limits."]}, "run_times": {"this_property": ["r²SCAN single point (36 atoms, 24 k-points): 21 s on 4 vCPUs (AMD EPYC).", "r²SCAN single point (36 atoms, 120 k-points): 20 s on 16 vCPUs (AMD EPYC).", "r²SCAN single point with band energies, 2 runs (36 atoms, 24 k-points): 15 s (bands at 25 k-points) and 24 s (bands at 63 k-points) on 16 vCPUs (AMD EPYC).", "r²SCAN+SOC single point with band energies, 2 runs (36 atoms, 24 k-points): 90 s (bands at 36 k-points) and 3.1 min (bands at 133 k-points) on 16 vCPUs (Intel Xeon).", "r²SCAN+SOC single point with band energies, 2 runs (36 atoms, 24 k-points, bands at 131 k-points): 5.3 to 9.2 min each on 16 vCPUs (Intel Xeon).", "BoltzTraP2, band interpolation and Boltzmann transport, 3 runs (36 atoms, 38 bands): from 30 s (196 irreducible k-points) to 35 s (385 irreducible k-points) on 4 vCPUs (AMD EPYC), summing to 99 s.", "BoltzTraP2, band interpolation and search for valleys (36 atoms, 38 bands, 129 irreducible k-points): 4 s on 4 vCPUs (AMD EPYC).", "Together these used 5.5 vCPU-hours."]}}